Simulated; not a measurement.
{"formula": "SnSO4", "space_group": "P2_1/c", "property": "electric field gradients and quadrupole couplings", "method": {"name": "r²SCAN", "program": "dft", "known_error": "In our tests on 74 crystals, 83 quadrupole couplings of various elements lay typically 10% from the measured ones, and within 25% four times in five, though small ones can be far off."}, "notes": ["The gradients are for atoms at rest. Vzz is the tensor's principal value of largest size. A coupling is the size of eQVzz/h, for the isotope's tabulated quadrupole moment Q (Stone, IAEA, INDC(NDS)-0833, 2021). A site's number counts its element's sites in the structure's order.", "Spin–orbit coupling is left out, which can move the gradients at and beside Sn. In our tests it moved some heavy elements' by next to nothing, and Bi's in Bi₂Se₃ by over half.", "The remaining notes are on the crystal's structure and ground state.", "A crystal with this formula and space group has been made, but this one began from another, predicted structure, and needn't have the same arrangement of atoms.", "The gap in r²SCAN is typically 20 to 30% too narrow, by our tests."], "caution": "Some of these results are doubtful; see the notes after them.", "structure": {"cell": {"a": 5.233, "b": 7.53, "c": 9.234, "beta": 92.73}, "sites": [["Sn", "4e", 0.2161, 0.2516, 0.1914], ["S", "4e", 0.255, 0.6875, 0.5935], ["O", "4e", 0.0397, 0.6932, 0.1312], ["O", "4e", 0.2179, 0.6281, 0.4433], ["O", "4e", 0.2588, 0.5366, 0.6992], ["O", "4e", 0.5005, 0.2151, 0.3854]], "relaxed_in": "r²SCAN", "starting_structure": "a calculated one from the Alexandria database"}, "values": {"sites": {"Sn": {"Vzz_1e21_V_per_m2": -17.8, "asymmetry": 0.07}, "S": {"Vzz_1e21_V_per_m2": -2.25, "asymmetry": 0.82, "isotope": "33S", "quadrupole_coupling_size_MHz": 3.78, "highest_NQR_line_MHz": 2.09}, "O1": {"Vzz_1e21_V_per_m2": 13.8, "asymmetry": 0.3, "Vzz_axis": "towards a neighbouring S", "isotope": "17O", "quadrupole_coupling_size_MHz": 8.55, "highest_NQR_line_MHz": 2.52}, "O2": {"Vzz_1e21_V_per_m2": 12.9, "asymmetry": 0.11, "Vzz_axis": "towards a neighbouring S", "isotope": "17O", "quadrupole_coupling_size_MHz": 7.97, "highest_NQR_line_MHz": 2.39}, "O3": {"Vzz_1e21_V_per_m2": 14.4, "asymmetry": 0.23, "Vzz_axis": "towards a neighbouring S", "isotope": "17O", "quadrupole_coupling_size_MHz": 8.9, "highest_NQR_line_MHz": 2.64}, "O4": {"Vzz_1e21_V_per_m2": 13.5, "asymmetry": 0.2, "Vzz_axis": "towards a neighbouring S", "isotope": "17O", "quadrupole_coupling_size_MHz": 8.37, "highest_NQR_line_MHz": 2.49}}}, "ground_state": {"method": "r²SCAN", "program": "dft", "energy_above_hull_meV_per_atom": 45, "magnetic_order": "none"}, "notes_on_the_results": {"notes": ["By Löwdin's projections, O1's p orbital along the axis of Vzz holds 1.43 electrons, and the two across it 1.78 each on average; O3's p orbital along the axis of Vzz holds 1.43 electrons, and the two across it 1.79 each on average; O4's p orbital along the axis of Vzz holds 1.43 electrons, and the two across it 1.78 each on average. These counts move charge from anions to cations, so they compare only between sites with like neighbours, and to about 0.03 electron. In our tests such counts followed large changes of a gradient, but not always those of about 10%.", "Where the asymmetry is near 1, Vzz's sign and axis say little."]}, "run_times": {"this_property": ["r²SCAN single point with electric field gradients (24 atoms, 112 k-points): 9 s on 16 vCPUs (AMD EPYC).", "r²SCAN single point (24 atoms, 112 k-points): 13 s on 16 vCPUs (AMD EPYC).", "Together these used 5.9 vCPU-minutes."]}}